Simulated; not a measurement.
{"formula": "CaCoN", "space_group": "P4_2/mmc", "property": "refractive index and optical absorption", "method": {"name": "r²SCAN by independent particles, moved to HSE06's gap, without excitons, local fields, phonons or spin–orbit coupling", "program": "dft", "known_error": "We have no test on magnets, and in our tests on 54 other crystals with direct gaps over 1.2 eV, it missed the refractive index measured below the gap by 3% on average."}, "notes": ["HSE06 can open a false gap in a magnetic chalcogenide, pnictide or intermetallic compound of V, Cr, Fe, Co or Ni that is really a metal, or make a real gap far too wide: in one of our tests three times the measured one.", "The onsets share the error of HSE06's gap. In our tests on 44 magnetic insulators of 3d metals, HSE06 missed the measured gap, mostly an edge of absorption, by 0.7 eV on average, and was usually too wide.", "The remaining notes are on the crystal's structure and ground state.", "r²SCAN can choose the wrong magnetic order, or give one to a crystal that really has none."], "caution": "Some of these results are doubtful; see the notes after them.", "structure": {"cell": {"a": 3.553, "c": 7.074}, "sites": [["Ca", "2e", 0, 0, 0.25], ["Co", "2b", 0.5, 0.5, 0], ["N", "2c", 0, 0.5, 0]], "relaxed_in": "r²SCAN", "starting_structure": "a calculated one, made by putting other elements into a structure from the Materials Project or the Crystallography Open Database and relaxing it with the learned potential PET-OMat"}, "values": {"refractive_index_at_long_wavelengths": 4.11, "electronic_permittivity": 16.9, "refractive_index_at_589_nm": 2.87, "refractive_index_at_589_nm_by_polarisation": {"across c": 3.23, "along c": 1.99}, "birefringence_at_long_wavelengths": 0.563, "birefringence_at_589_nm": 1.24, "abbe_number": null, "onset_of_direct_absorption_at_1_per_μm_eV": 0.76, "onset_above_band_gap_eV": 0.01, "onset_of_direct_absorption_at_10_per_μm_eV": 1.03, "direct_absorption_at_589_nm_per_μm": 22, "efficiency_of_an_ideal_solar_cell_0.5_μm_thick_by_direct_absorption_percent": 24.3}, "ground_state": {"method": "r²SCAN", "program": "dft", "energy_above_hull_meV_per_atom": 0, "magnetic_order": "antiferromagnetic"}, "notes_on_the_results": {"notes": ["Every transition is moved up by 0.55 eV, which makes the least direct gap 0.74 eV, as in HSE06. That is also its band gap.", "The transition across r²SCAN's least direct gap is allowed: its Kane energy 2|p|²/m is 2.74 eV, as a mean over polarisations (0.00 across c and 8.2 along c).", "Some polarisation reaches 1 per μm at 0.74 eV, and at 1.07 eV all of them do, a spread of 0.33 eV. By axis, it is first reached at 1.07 eV across c and 0.74 eV along c.", "Up to 8 eV, the mean ε₂, smoothed, has peaks of 23 at 1.2 eV, 19 at 2.7 eV and 4.6 at 6.1 eV.", "Light of 589 nm lies above the direct gap, so the index there is the real part of a complex one, which we haven't tested and which can change fast with the wavelength. The mean index rises by 1.6015 from 656 to 486 nm, for an Abbe number of 1.2, which doesn't count, since the crystal absorbs at or near those wavelengths.", "Sunlight (AM1.5G) offers 58.2 mA/cm² above the band gap of 0.74 eV, of which a film 500 nm thick on a mirror, with no reflection at its front, absorbs 57.0. With only the radiative loss of a perfect absorber with that gap, a film's efficiency would be 24.3%. That is as uncertain as the absorption near the edge.", "The shift exceeds the gap that it corrects, so the strength of the absorption near the edge is uncertain. Where that absorption is strong, the index is uncertain too, even at long wavelengths. In a magnet one shift for all transitions is crude, and those within an ion's own shell, which colour many such crystals, are missing.", "The remaining notes are on the crystal's structure and ground state.", "Calculated moments can open a gap as narrow as this crystal's in one that is really a metal, as r²SCAN's do in TaSe₂, though a real gap may also be wider."]}, "run_times": {"this_property": ["HSE06 single point with band energies, 2 runs (12 atoms, 32 k-points, bands at 3 k-points, spin-polarised): 23 to 24 s each on 16 vCPUs (AMD EPYC).", "PBEsol+U single point, 2 runs (12 atoms, 18 k-points, spin-polarised): 5 to 6 s each on 4 vCPUs (AMD EPYC).", "PBEsol+U search for the lowest filling of the orbitals (12 atoms, 18 k-points, spin-polarised, light settings): 12 s on 4 vCPUs (AMD EPYC).", "HSE06 single point with band energies (12 atoms, 32 k-points, bands at 3 k-points, spin-polarised): 74 s on 16 vCPUs (AMD EPYC).", "r²SCAN single point with independent-particle optics, 2 runs (12 atoms, 216 k-points, spin-polarised): 37 s (1 k-point for the optics, 55 empty bands) and 21 min (78 empty bands) on 4 vCPUs (AMD EPYC).", "Together these used 2.0 vCPU-hours."]}}